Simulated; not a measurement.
{"formula": "BaRh2GaAs", "space_group": "I4mm", "property": "plasma frequency and Fermi velocity", "method": {"name": "r²SCAN", "program": "The DFT code and BoltzTraP2 26.3.1", "known_error": "In our tests on 28 metals, its plasma frequencies missed the measured ones by 13% in the median and were mostly too high, most of all in the magnets Fe and FeSn, at 1.7 and 2.6 times the measured."}, "notes": ["BoltzTraP2 interpolated the bands from 180 irreducible k-points. The sums over the Fermi surface are at 300 K, without spin–orbit coupling. The plasma frequency is Drude's, unscreened. All electrons are taken to have one mean free path λ, which isn't calculated. Correlations that make electrons heavier are left out."], "values": {"plasma_frequency_eV": 3.08, "rms_fermi_velocity_1e5_m_per_s": 5.54, "resistivity_times_mean_free_path_1e-16_ohm_m2": 30.2, "lowest_plasma_frequency_eV": 2.63, "highest_plasma_frequency_eV": 3.81, "resistivity_times_mean_free_path_along_best_axis_1e-16_ohm_m2": 24.2, "resistivity_times_mean_free_path_along_worst_axis_1e-16_ohm_m2": 34.5}, "structure": {"cell": {"a": 4.201, "c": 12.102}, "sites": [["Ba", "2a", 0, 0, 0], ["Rh", "4b", 0, 0.5, 0.2405], ["Ga", "2a", 0, 0, 0.3455], ["As", "2a", 0, 0, 0.6409]], "relaxed_in": "r²SCAN", "starting_structure": "a calculated one from the Open Quantum Materials Database"}, "ground_state": {"method": "r²SCAN", "program": "dft", "energy_above_hull_meV_per_atom": 31, "magnetic_order": "none"}, "notes_on_the_results": {"notes": ["The plasma frequency is 2.63 eV in the ab plane and 3.81 along c, with a root mean square of 3.08. On their own k-mesh, these sums have 0.25 states per eV and atom at the Fermi level.", "The resistivity times λ is 34.5 × 10⁻¹⁶ Ω m² in the ab plane and 24.2 along c, with a harmonic mean of 30.2."]}, "run_times": {"this_property": ["r²SCAN single point with band energies, 3 runs (5 atoms, 400 k-points): from 16 s (bands at 87 k-points) to 34 s (bands at 320 k-points) on 4 vCPUs (AMD EPYC), summing to 74 s.", "BoltzTraP2, band interpolation and Boltzmann transport, 2 runs (5 atoms, 5 bands): 4 s (87 irreducible k-points) and 5 s (180 irreducible k-points) on 4 vCPUs (AMD EPYC).", "Together these used 5.5 vCPU-minutes."]}}